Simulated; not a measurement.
{"formula": "GeNb3S6", "space_group": "P6_3/mcm", "property": "relaxed structure and formation energy", "method": {"name": "r²SCAN", "program": "dft", "known_error": "On compounds other than oxides and halides in our tests, it missed measured formation enthalpies by 0.06 eV per atom and volumes by 1.6% on average. Its competing phases and elements may have used one too. Put on one zero, their energies agreed within 0.13 meV per atom in nine of ten, but about one magnetic run in fifty ended in another state."}, "notes": ["A learned potential took the relaxation's first steps, and DFT finished it. No distortion of lower symmetry was looked for, except any that an order of spins or orbitals brings, so the crystal may be unstable against one.", "The hull is built from a list of measured and predicted phases of these elements, in the same method. Most of those were relaxed by a learned potential and then loosely by DFT, which in a few left the potential's cell as it was.", "In our tests the cohesive energies of 22 transition metals missed by 0.4 eV per atom on average, and a compound carries its elements' errors in proportion.", "The states at the Fermi level are averaged over about 0.1 eV.", "A label such as Nb1 counts that element's sites, in the structure's order."], "structure": {"cell": {"a": 5.81, "c": 13.557}, "sites": [["Ge", "2b", 0, 0, 0], ["Nb", "2a", 0, 0, 0.25], ["Nb", "4c", "1/3", "2/3", 0.25], ["S", "12k", 0.3339, 0, 0.135]], "relaxed_in": "r²SCAN", "before_relaxation": {"source": "a measured one from the Crystallography Open Database", "space_group": "P6_3/mcm", "cell": {"a": 5.767, "c": 13.518}, "sites": [["Ge", "2b", 0, 0, 0], ["Nb", "2a", 0, 0, 0.25], ["Nb", "4c", "1/3", "2/3", 0.25], ["S", "12k", 0.3354, 0, 0.1339]]}}, "values": {"formation_energy_eV_per_atom": -1.124, "energy_above_hull_meV_per_atom": 0, "cohesive_energy_eV_per_atom": 5.21, "band_gap_eV": 0.0, "states_at_fermi_level_per_eV_per_atom": 0.29, "unenhanced_sommerfeld_coefficient_mJ_per_K2_per_mol_of_atoms": 0.68, "density_g_per_cm3": 4.56, "volume_Å3_per_atom": 19.82, "magnetic_order": "none", "dimensions_of_bonding": 3, "is_polar": false, "nearest_neighbours_Å": {"Nb–S": 2.48, "Ge–S": 2.67}, "neighbours": {"Ge": "6 S at 2.67 Å [GeS₆ octahedron, angles 78 to 102°]", "Nb1": "6 S at 2.49 Å and 6 Nb at 3.35 Å [NbS₆ trigonal prism]", "Nb2": "6 S at 2.48 Å and 6 Nb at 3.35 Å [NbS₆ trigonal prism]", "S": "3 Nb (2 at 2.48 and 1 at 2.49 Å) and 1 Ge at 2.67 Å"}, "shortest_distances_of_other_pairs_Å": {"Ge–Nb": 3.39}, "lowest_mixture_of_other_formulas": [{"formula": "Nb3S5", "space_group": "P1", "share_of_atoms": 0.8, "formation_energy_eV_per_atom": -1.31, "structure_is_from": "the Materials Project"}, {"formula": "GeS2", "space_group": "P2_1/c", "share_of_atoms": 0.15, "formation_energy_eV_per_atom": -0.402, "structure_is_from": "the Materials Project"}, {"formula": "Ge", "share_of_atoms": 0.05}], "energy_above_that_mixture_meV_per_atom": -15}, "measured": ["Measured at an unlisted temperature: a = 5.767 Å and c = 13.518 Å (Zeitschrift für Naturforschung B 57, 1367, 2002; COD 7222704). The relaxed volume is 1.8% larger. In the measured cell, the relaxed fractional coordinates put every atom within 0.02 Å of its measured place.", "Measured on GeNb3S6 (2H-NbS2 superstructure, hexagonal): density 4.64 g/cm³ (calculated from lattice parameters, X-ray).", "Measured: volume 19.47 Å³/atom (diffraction)."], "notes_on_the_results": {"notes": ["Through its 6 S, Ge shares faces with 2 Nb, and corners with 12 Nb. Through its 6 S, Nb1 shares faces with 2 Ge, and edges with 6 Nb. Through its 6 S, Nb2 shares edges with 6 Nb, and corners with 6 Ge.", "The formation energy is relative to diamond Ge, bcc Nb and orthorhombic S₈.", "Another structure of this formula, one built by analogy with a form of SnNb₃S₆, in space group P6_322, lies 1 meV per atom below the crystal, which counts as a tie, and has nearly the same volume.", "The relaxed crystal is itself among the listed phases, one from the Materials Project, and the Materials Project or the COD lists a sample in its space group.", "No lower state came from starting with parallel spins.", "Its electrons could fill whole bands, but these overlap the next by at least 1.43 eV."]}, "run_times": {"relaxation_and_ground_state": ["r²SCAN single point, 2 runs (20 atoms): 8 s (108 k-points, light settings) and 16 s (32 k-points, spin-polarised) on 4 vCPUs (AMD EPYC).", "r²SCAN single point, 3 runs (20 atoms): from 8 s (324 k-points) to 10 s (108 k-points, spin-polarised, light settings) on 16 vCPUs (AMD EPYC), summing to 26 s.", "r²SCAN relaxation (20 atoms, 147 k-points, 5 steps): 8 s on 16 vCPUs (AMD EPYC).", "r²SCAN single point with band energies (20 atoms, 147 k-points, bands at 71 k-points): 9 s on 16 vCPUs (AMD EPYC).", "Together these used 13 vCPU-minutes."]}}